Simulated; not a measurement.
{"formula": "C13H16O", "space_group": "Cc", "property": "refractive index and optical absorption", "method": {"name": "r²SCAN+rVV10 by independent particles, moved to HSE06's gap, without excitons, local fields, phonons or spin–orbit coupling", "program": "dft", "known_error": "In our tests on three crystals of molecules or rare-gas atoms the refractive index was 6 to 9% too high, partly because their relaxed cells are denser than the measured ones."}, "notes": ["The onsets rest on HSE06's gap, which is too narrow in such crystals, and leave out excitons, which lower a real edge and so take back much of that error, or reverse it. In our two tests, that gap lay 0.3 and 0.4 eV above the measured edge of absorption.", "Coordinates of k are in the reciprocal axes of the conventional cell.", "The remaining notes are on the crystal's structure and ground state.", "In a crystal of molecules, the gap in r²SCAN+rVV10 was typically 35 to 45% narrower than by G₀W₀ in our tests."], "structure": {"cell": {"a": 6.865, "b": 28.14, "c": 5.243, "beta": 105.2}, "sites": [["C", "4a", 0, 0.049, 0], ["C", "4a", 0.0202, 0.2749, 0.9018], ["C", "4a", 0.038, 0.1413, 0.7486], ["C", "4a", 0.1562, 0.3105, 0.5703], ["C", "4a", 0.1488, 0.1314, 0.0386], ["C", "4a", 0.1734, 0.2778, 0.774], ["C", "4a", 0.1958, 0.0778, 0.0714], ["C", "4a", 0.321, 0.065, 0.3467], ["C", "4a", 0.3334, 0.1626, 0.1233], ["C", "4a", 0.3518, 0.1958, 0.3257], ["C", "4a", 0.3541, 0.4347, 0.2509], ["C", "4a", 0.3715, 0.3931, 0.137], ["C", "4a", 0.4891, 0.1598, 0.9973], ["H", "4a", 0.0326, 0.2498, 0.062], ["H", "4a", 0.035, 0.0113, 0.9844], ["H", "4a", 0.0466, 0.1401, 0.1615], ["H", "4a", 0.1485, 0.1401, 0.6309], ["H", "4a", 0.2723, 0.3129, 0.4652], ["H", "4a", 0.2323, 0.1991, 0.4253], ["H", "4a", 0.2298, 0.4584, 0.1615], ["H", "4a", 0.2266, 0.0672, 0.4859], ["H", "4a", 0.285, 0.0686, 0.9324], ["H", "4a", 0.304, 0.2546, 0.8337], ["H", "4a", 0.2632, 0.383, -0.0462], ["H", "4a", 0.4096, 0.004, 0.5194], ["H", "4a", 0.4483, 0.0895, 0.4127], ["H", "4a", 0.4279, 0.4489, 0.6641], ["H", "4a", 0.4809, 0.1343, 0.8392], ["H", "4a", 0.4803, 0.3222, 0.2269], ["O", "4a", 0.3947, 0.0175, 0.3438]], "relaxed_in": "r²SCAN+rVV10", "starting_structure": "a measured one from the Crystallography Open Database"}, "values": {"refractive_index_at_long_wavelengths": 1.72, "electronic_permittivity": 2.97, "refractive_index_at_589_nm": 1.76, "refractive_index_at_589_nm_by_polarisation": {"at 42° from c": 1.7, "along b": 1.77, "at 27° from a": 1.79}, "birefringence_at_long_wavelengths": 0.075, "birefringence_at_589_nm": 0.085, "abbe_number": 32, "onset_of_direct_absorption_at_1_per_μm_eV": 5.26, "onset_above_band_gap_eV": 0.24, "onset_of_direct_absorption_at_10_per_μm_eV": 5.31, "direct_absorption_at_589_nm_per_μm": 0, "efficiency_of_an_ideal_solar_cell_0.5_μm_thick_by_direct_absorption_percent": 0.0}, "ground_state": {"method": "r²SCAN+rVV10", "program": "dft", "energy_above_hull_meV_per_atom": 136, "magnetic_order": "none"}, "notes_on_the_results": {"notes": ["Every transition is moved up by 0.86 eV, which makes the least direct gap 5.26 eV, as in HSE06. The band gap in HSE06 is 5.02 eV, and without phonons nothing is absorbed between the two.", "The transition across r²SCAN+rVV10's least direct gap, at a point near k = (0.08, 0.14, −0.46), is weak: its Kane energy 2|p|²/m is 0.09 eV, as a mean over polarisations. The first transition at that point whose mean Kane energy is 1 eV or more lies 0.39 eV higher. But absorption is strong just above that gap, so the transition across the least direct gap doesn't describe the edge.", "The polarisations' onsets lie close together: their spread, from where one reaches 1 per μm to where all do, is 0.04 eV.", "Up to 12 eV, the mean ε₂, smoothed by 0.1 eV, has a peak of 5.7 at 6.1 eV.", "The remaining notes are on the crystal's structure and ground state.", "Its volume ends 9% smaller than in the measured structure from which it began. The calculation leaves out thermal and zero-point expansion."]}, "run_times": {"this_property": ["HSE06 single point with band energies (60 atoms, 12 k-points, bands at 7 k-points): 43 s on 16 vCPUs (AMD EPYC).", "r²SCAN+rVV10 single point with independent-particle optics (60 atoms, 48 k-points, 24-point k-mesh for the optics, 204 bands, k·p interpolation between the k-points): 51 s on 16 vCPUs (AMD EPYC).", "r²SCAN+rVV10 single point with independent-particle optics (60 atoms, 48 k-points, 1 k-point for the optics, 85 empty bands): 46 s on 16 vCPUs (AMD EPYC).", "Together these used 37 vCPU-minutes."]}}